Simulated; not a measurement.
{"subject": "Segregation of W to the coincidence interface of Mo(110) with bcc Ta(110)", "series": ["Guests at the coincidence interface of Mo(110) with bcc Ta(110), in which the guest changes", "W at the interfaces of Mo (bcc), in which the other material or the faces that meet changes"], "method": "Plane-wave PAW r²SCAN, at a cutoff of 450 eV, with no spin–orbit coupling, zero-point energy or entropy. The periodic cell has 87 sites and one guest for every 0.63 nm² of the interface, 8.2 Å from its images. Its size is fixed, and its second interface, whose atoms are held, is 13.6 Å away across the Mo. The learned potential PET-MAD proposed forms at the interface from 34 starts. r²SCAN relaxed 16 of those forms, mostly the likeliest to be lowest. The perfect crystal, in a cell of 128 sites, was searched likewise. The starts had the guest both on sites and in holes, and an atom that it replaces goes to the perfect crystal. The interface has more symmetry than the whole cell, so some of the forms that were relaxed may be near copies. Only the lowest of any that match is listed. A guest beside a vacancy wasn't tried, and a large one may lie lower there. Nor was it tried on the sites of the Ta or inside that, where it may lie lower. Relaxations ran to 0.015 eV/Å, looser than the program's default, on 6 k-points with a Gaussian smearing of 0.25 eV. Each energy is a single point on 38 k-points, at a smearing of 0.15 eV, with a search for lower electronic states, extrapolated to no smearing. In those the program solves a few k-points and interpolates to the rest, which isn't its default, and the search's trials take a coarser mesh. The other cells' meshes are about as dense. The other methods are such single points on r²SCAN's lowest structures, scaled to their own volume of Mo: PBEsol (330 eV, lengths × 0.9932) and RPBE (330 eV, lengths × 1.008). Neighbours are an element's atoms up to 1.25 times as far as its nearest. A segregation energy is a form's energy less that of the guest's lowest form in the perfect crystal, so a negative one means that the interface binds it. Whether the guest would dissolve or precipitate isn't tested.", "known_errors": "In our tests on 6 cases at interfaces, twice the area moved the lowest segregation energy by 0.04 eV on average (8% of the mean size, and at most 0.11 eV), and the change in the work of separation by 0.07 eV on average (8% of the mean size, and at most 0.18 eV). Harder searches on other potentials found a form over 0.05 eV lower, in the bulk or at the interface, in none of 20 random cases, and on the faces in 4 of 20. None of those tests had a compound wire or SiO2. ", "lab_check": "Too few measurements could be compared to pass or fail our segregation energies at interfaces. Against the only one, a loosely measured enthalpy at Al's interface with Al₂O₃, r²SCAN bound the guest too weakly, by 57% of the measured size.", "clean_interface": {"method": "r²SCAN", "surface_cells_of_wire_and_partner": [9, 8], "angle_between_their_shortest_lattice_vectors_deg": 19.5, "wire_strain_percent": 0, "partner_principal_strains_percent": [1.1, 1.1], "wire_thickness_A": 13.6, "partner_thickness_A": 9.3, "wire_atoms_in_a_full_layer": 9, "wire_atoms_added_at_the_interface": 1, "wires_outer_layers": [{"atoms": 1, "spacing_from_the_partners_first_layer_A": 0.08}, {"atoms": 9, "spacing_from_the_partners_first_layer_A": 2.32}], "pairs_across_the_interface": {"Mo-Ta": {"shortest_A": 2.66, "within_3.89_A": {"pairs_per_nm2": 64.9, "mean_A": 3.0}}}, "work_of_separation_J_m2": 5.29, "parted_face": "The faces keep the interface's own arrangement or number of atoms, so they aren't both perfect.", "work_of_adhesion_against_a_perfect_face_J_m2": 5.01, "work_of_parting_one_layer_within_the_wire_J_m2": 6.02, "found_by": "learned potentials' searches over translations and the number of the wire's atoms, with the lowest forms relaxed in r²SCAN. The orientation and termination were chosen, and the interface was kept sharp."}, "doubts": ["Some of these results are doubtful; see the notes after them."], "in_the_perfect_crystal": [{"form": "in place of Mo", "r²SCAN": {"site_without_the_guest": {"neighbours": "14 Mo at a mean 2.91 Å", "Voronoi_volume_A3": 15.6}, "guest_to_neighbours_A": {"Mo": [2.73, 2.73, 2.73, 2.73, 2.73, 2.73, 2.73, 2.73, 3.15, 3.15, 3.15, 3.15, 3.15, 3.15]}, "guest_Voronoi_volume_A3": 15.7, "largest_move_of_the_host_A": 0.0, "guest_Bader_charge_e": -0.18}}], "at_the_interface": [{"form": "in place of Mo, 3.5 Å from the plane (the tightest site)", "r²SCAN": {"site_without_the_guest": {"neighbours": "14 Mo at a mean 2.90 Å", "Voronoi_volume_A3": 15.5}, "guest_to_neighbours_A": {"Mo": [2.71, 2.72, 2.73, 2.73, 2.73, 2.73, 2.73, 2.73, 3.13, 3.13, 3.14, 3.15, 3.15, 3.15]}, "guest_Voronoi_volume_A3": 15.6, "largest_move_of_the_host_A": 0.02, "guest_Bader_charge_e": -0.17, "segregation_energy_eV": 0.0}}, {"form": "in place of Mo, 1.0 Å from the plane, towards the Ta (the roomiest site)", "r²SCAN": {"site_without_the_guest": {"neighbours": "4 Mo at a mean 2.96 Å and 7 Ta at a mean 2.81 Å", "Voronoi_volume_A3": 16.6}, "guest_to_neighbours_A": {"Mo": [2.65, 2.82, 3.17, 3.17], "Ta": [2.68, 2.68, 2.69, 2.76, 2.76, 2.91, 3.26]}, "guest_Voronoi_volume_A3": 16.6, "largest_move_of_the_host_A": 0.03, "guest_Bader_charge_e": -0.72, "segregation_energy_eV": 0.23}}], "lowest_form": {"segregation_energy_eV": {"r²SCAN": 0.0, "PBEsol": 0.0, "RPBE": 0.0}, "agreement": "In r²SCAN, PBEsol and RPBE the value is within 0.05 eV of zero."}, "cohesion": {"method": "The cell is parted between its two materials by 13 Å of vacuum, with a dipole correction, and relaxed. The change in the work of separation is the guest's energy on the faces less that in its lowest form at the interface (Rice and Wang's measure), so a positive one strengthens it and a negative one embrittles it. This is ideal brittle parting, with no plasticity, and it matters only as far as the guest gathers there. r²SCAN relaxed 4 of the potential's forms on the faces. The two materials stay joined at the cell's second interface.", "lab_check": "This sort missed its lab check, of the sign of a guest's effect on adhesion. With the guest in the lowest form that counted on either face, r²SCAN (in some cases r²SCAN+rVV10) had the right sign in 12 of 13 cases where it lowers a measured adhesion, and in 6 of 11 where it raises one (3 of 11 before we found values on oxides' faces unsound, and stopped counting them). With the guest kept on the wire's face those were 9 of 13 and 9 of 11. Most of the measurements are loose, and a bare face can be far more reactive than a real one.", "with_the_guest_on_the_face_of_the_wire": {"form": "in place of Mo, 3.9 Å beneath the outermost plane of the face of Mo, which is only of adatoms", "r²SCAN": {"site_without_the_guest": {"neighbours": "14 Mo at a mean 2.90 Å", "Voronoi_volume_A3": 15.5}, "guest_to_neighbours_A": {"Mo": [2.67, 2.72, 2.72, 2.73, 2.73, 2.73, 2.75, 2.75, 3.07, 3.09, 3.14, 3.16, 3.16, 3.18]}, "guest_Voronoi_volume_A3": 15.5, "largest_move_of_the_host_A": 0.02, "guest_Bader_charge_e": -0.12, "change_in_work_function_eV": 0.0, "segregation_energy_eV": 0.0}, "change_in_work_of_separation_eV_per_guest": {"r²SCAN": 0.0, "PBEsol": 0.0, "RPBE": 0.0}, "at_this_coverage": {"r²SCAN": {"J_m2": 0.0, "percent_of_the_clean_work": 0.0}}, "agreement": "In r²SCAN, PBEsol and RPBE the value is within 0.05 eV of zero."}, "with_the_guest_on_the_face_of_the_other_material": {"form": "added, 1.7 Å beyond the outermost plane of the face of Ta", "r²SCAN": {"guest_to_neighbours_A": {"Ta": [2.49, 2.49, 2.78, 2.78]}, "largest_move_of_the_host_A": 0.13, "guest_Bader_charge_e": -0.72, "change_in_work_function_eV": -0.58, "segregation_energy_eV": 1.88}, "change_in_work_of_separation_eV_per_guest": {"r²SCAN": 1.88, "PBEsol": 2.03, "RPBE": 1.71}, "at_this_coverage": {"r²SCAN": {"J_m2": 0.48, "percent_of_the_clean_work": 9.0}}, "agreement": "The methods agree on the sign. In r²SCAN, PBEsol and RPBE it raises the work of this parting, which isn't the easiest. They span 0.32 eV, or 16% of the largest."}}, "structure": {"about": "The lowest form at the interface, relaxed in r²SCAN, in Å, from the guest outwards. The interface is normal to z.", "cell": [[8.186, 0.0, 0.0], [-2.729, 7.718, 0.0], [-0.627, 1.257, 22.919]], "atoms": "W 0.00 0.00 0.00; Mo 0.93 1.27 2.21; Mo -0.93 -1.28 2.21; Mo 0.91 -2.57 0.00; Mo 0.91 1.29 -2.23; Mo -0.91 2.57 0.00; Mo -0.91 -1.29 -2.23; Mo 2.73 0.00 -0.01; Mo -2.73 0.00 0.00; Mo 1.81 -1.29 2.20; Mo -1.81 1.28 2.21; Mo 1.82 -1.28 -2.22; Mo 1.81 2.57 0.00; Mo -1.82 1.28 -2.22; Mo -1.82 -2.57 0.01; Mo 0.01 3.85 2.21; Mo 3.64 1.28 -2.22; Mo 3.63 -2.57 0.00; Mo 0.00 0.00 -4.45; Mo 0.00 -3.86 -2.23; Mo -3.65 2.57 0.00; Ta 0.03 -0.13 4.52; Mo 4.52 -1.28 2.21; Ta -0.80 2.51 4.50; Mo -4.55 1.29 2.21; Mo 2.72 -3.86 -2.23; Mo 4.55 -1.29 -2.23; Mo 0.90 -2.57 -4.46; Mo -0.91 2.57 -4.46; Mo -2.73 0.00 -4.46; Mo -2.73 3.86 2.23; Mo 2.72 0.00 -4.47; Mo 0.83 -2.68 4.46; Ta -2.77 0.08 4.56; Ta 2.72 -0.02 4.60; Mo -1.82 -2.57 -4.45; Mo 1.82 2.57 -4.46; Ta -1.92 -2.49 4.51; Ta 1.90 2.56 4.56; Ta 3.51 -2.59 4.53; Mo 3.64 -2.57 -4.46; Mo -3.64 2.57 -4.46; Ta -3.58 2.66 4.49; Mo 0.91 1.29 -6.67; Mo -0.91 -1.29 -6.69; Mo 1.81 -1.28 -6.67; Mo -1.81 1.28 -6.67; Mo 5.45 -3.86 -2.22; Mo -5.47 3.86 2.21; Ta 1.16 0.90 6.99; Ta -1.41 -0.21 7.04; Ta 1.37 -1.96 6.96; Mo -0.01 -3.85 -6.66; Mo 3.67 1.26 -6.68; Ta -1.63 2.75 7.06; Ta -1.38 -3.18 7.06; Ta 1.20 3.73 7.05; Mo 2.68 -3.83 -6.68; Mo 4.55 -1.30 -6.67; Ta 4.13 -1.17 6.99; Ta -4.30 1.65 7.00; Mo 0.02 0.03 -8.92; Mo 1.81 2.58 -8.75; Mo 2.79 0.01 -8.89; Mo -0.93 2.64 -8.89; Mo -2.66 -0.06 -8.97; Mo 0.83 -2.53 -8.97; Ta -0.08 -1.13 9.29; Mo 5.45 -3.86 -6.67; Ta -0.15 1.76 9.31; Mo -1.85 -2.61 -8.92; Ta 2.62 -0.17 9.30; Ta -2.86 0.78 9.30; Mo 3.56 -2.59 -8.89; Mo -3.63 2.50 -8.89; Ta -2.80 -2.10 9.31; Ta 2.58 2.72 9.31; Ta 2.64 -3.06 9.29; Ta -2.84 3.68 9.29; Ta -0.85 -1.42 -11.29; Ta -0.93 1.38 -11.32; Ta 1.82 -0.57 -11.32; Ta 1.88 2.44 -11.33; Ta -3.71 0.60 -11.34; Ta 2.01 -3.44 -11.34; Ta -0.77 -4.23 -11.32; Ta 4.66 -2.28 -11.32"}, "notes_on_the_results": {"doubts": ["One added Mo atom has entered the first layer of Ta, so this interface isn't quite sharp, and further mixing wasn't tried."]}, "run_times": ["relaxations with the learned potential PET-MAD, which propose the guest's sites, 3 runs (87 to 128 atoms): 110 to 237 s each on 16 vCPUs (AMD EPYC).", "r²SCAN relaxation, 28 runs (87 to 129 atoms): 177 to 1,188 s each on 8 vCPUs (AMD EPYC, AMD EPYC 9755, Intel Xeon).", "r²SCAN single point, with a search for lower electronic states, in the DFT code, 4 runs (87 to 128 atoms): 340 to 1,515 s each on 16 vCPUs (AMD EPYC, Intel Xeon).", "r²SCAN single point, with a search for lower electronic states, in the DFT code, 2 runs (87 to 128 atoms): 34 to 54 s each on one H200.", "PBEsol stresses of the perfect crystal, for its lattice, in the DFT code (1 atoms): 5 s on 16 vCPUs (AMD EPYC).", "PBEsol single point, with a search for lower electronic states, in the DFT code, 2 runs (128 atoms): 21 to 34 s each on one H200.", "RPBE stresses of the perfect crystal, for its lattice, in the DFT code (1 atoms): 4 s on 16 vCPUs (AMD EPYC).", "RPBE single point, with a search for lower electronic states, in the DFT code (128 atoms): 20 s on one H200.", "RPBE single point, with a search for lower electronic states, in the DFT code (128 atoms): 17 s on one H100.", "r²SCAN single point, with a search for lower electronic states, in the DFT code, 8 runs (87 atoms): 863 to 2,745 s each on 8 vCPUs (AMD EPYC, Intel Xeon).", "PBEsol single point, with a search for lower electronic states, in the DFT code, 5 runs (87 to 88 atoms): 369 to 1,200 s each on 8 vCPUs (AMD EPYC, Intel Xeon).", "RPBE single point, with a search for lower electronic states, in the DFT code, 5 runs (87 to 88 atoms): 544 to 1,343 s each on 8 vCPUs (AMD EPYC, Intel Xeon).", "r²SCAN single point, with a search for lower electronic states, in the DFT code, in which at least one calculation stopped for want of memory, 4 runs (87 atoms): 142 to 2,020 s each on 8 vCPUs (AMD EPYC, Intel Xeon)."]}